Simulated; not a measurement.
{"formula": "NaBiGe2Cl8", "space_group": "P-1", "property": "refractive index and optical absorption", "method": {"name": "r²SCAN with spin–orbit coupling, by independent particles, with the shift that would give HSE06's gap without the coupling, and without excitons, local fields or phonons", "program": "dft", "known_error": "In our tests it missed 15 measured gaps of compounds of Tl, Pb or Bi by 0.4 eV on average, mostly too low, and eight refractive indices were 4% too high."}, "notes": ["Each transition is smeared by 0.1 eV, which limits how well an onset is placed.", "The remaining notes are on the crystal's structure and ground state.", "Without spin–orbit coupling, the gap in r²SCAN+rVV10 of a compound of Pb, Bi or Po can be far wider than the real one, as it is in PbTe and Bi₂Te₃.", "With spin–orbit coupling a gap in r²SCAN+rVV10 is usually too narrow, so it needn't be nearer the real one than the gap without."], "values": {"refractive_index_at_long_wavelengths": 2.1, "electronic_permittivity": 4.39, "refractive_index_at_589_nm": 2.24, "refractive_index_at_589_nm_by_polarisation": {"at 46° from c": 2.14, "at 45° from c": 2.28, "at 37° from b": 2.31}, "birefringence_at_long_wavelengths": 0.106, "birefringence_at_589_nm": 0.169, "abbe_number": 7.0, "onset_of_direct_absorption_at_1_per_μm_eV": 2.88, "onset_above_band_gap_eV": 0.26, "onset_of_direct_absorption_at_10_per_μm_eV": 2.91, "direct_absorption_at_589_nm_per_μm": 0, "efficiency_of_an_ideal_solar_cell_0.5_μm_thick_by_direct_absorption_percent": 5.4}, "structure": {"cell": {"a": 6.021, "b": 6.591, "c": 8.251, "alpha": 89.21, "beta": 89.78, "gamma": 88.55}, "sites": [["Na", "1a", 0, 0, 0], ["Bi", "1b", 0, 0, 0.5], ["Ge", "2i", 0.4821, 0.4691, 0.2404], ["Cl", "2i", 0.2215, 0.8147, 0.2551], ["Cl", "2i", 0.2742, 0.8729, 0.7453], ["Cl", "2i", 0.2488, 0.3395, 0.4639], ["Cl", "2i", 0.2634, 0.3446, 0.0369]], "relaxed_in": "r²SCAN+rVV10", "starting_structure": "a calculated one from the Alexandria database"}, "ground_state": {"method": "r²SCAN+rVV10", "program": "dft", "energy_above_hull_meV_per_atom": 35, "magnetic_order": "none"}, "notes_on_the_results": {"notes": ["Every transition is moved up by 0.49 eV, which without the coupling would make the least direct gap 3.70 eV, as in HSE06. The coupling narrows r²SCAN's least direct gap by 0.83 eV, to 2.38 eV, which the shift makes 2.88 eV. It narrows r²SCAN's band gap by 0.79 eV, and the same change turns the 3.40 eV in HSE06 into 2.61 eV.", "Up to 10 eV, the mean ε₂, smoothed by 0.1 eV, has peaks of 2.8 at 3.1 eV and 5.5 at 6.4 eV.", "Sunlight (AM1.5G) offers 4.9 mA/cm² above the band gap of 2.61 eV, of which a film 500 nm thick on a mirror, with no reflection at its front, absorbs 2.6 by direct transitions. With only the radiative loss of a perfect absorber with that gap, a film's efficiency would be 5.4%.", "Without the coupling, by the same functional and shift, absorption would reach 1 per μm at 3.70 eV, which is 0.30 eV above its band gap of 3.40 eV; the index at 589 nm would be 2.15; the Abbe number would be 13.8; a film's efficiency would be 0.5%."]}, "run_times": {"this_property": ["r²SCAN single point (12 atoms, 32 k-points): 13 s on 4 vCPUs (Intel Xeon).", "r²SCAN single point (12 atoms, 108 k-points): 8 s on 16 vCPUs (Intel Xeon).", "r²SCAN single point with band energies, 2 runs (12 atoms, 32 k-points): 3 s (bands at 38 k-points) and 6 s (bands at 112 k-points) on 16 vCPUs (AMD EPYC).", "r²SCAN single point with band energies, 2 runs (12 atoms, 32 k-points, bands at 15 k-points): 19 s each on 4 vCPUs (Intel Xeon).", "HSE06 single point with band energies (12 atoms, 36 k-points, bands at 5 k-points): 54 s on 16 vCPUs (Intel Xeon).", "r²SCAN+SOC single point with band energies (12 atoms, 32 k-points, with a search for the band edges over many further k-points): 8 s on 16 vCPUs (AMD EPYC).", "r²SCAN+SOC single point with independent-particle optics (12 atoms, 60 k-points, 480-point k-mesh for the optics, 226 bands): 11 min on 16 vCPUs (Intel Xeon).", "r²SCAN single point with independent-particle optics (12 atoms, 60 k-points, 480-point k-mesh for the optics, 113 bands): 47 s on 16 vCPUs (Intel Xeon).", "r²SCAN single point with independent-particle optics (12 atoms, 60 k-points, 113 bands, k·p interpolation between the k-points): 1.8 min on 4 vCPUs (Intel Xeon).", "Together these used 3.7 vCPU-hours."]}}